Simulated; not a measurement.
{"formula": "C14H20CoN18S2", "space_group": "P-1", "property": "band gap and magnetic moments under pressure", "method": {"name": "r²SCAN+rVV10, from cells of slightly less and more volume with the shape and atoms relaxed, at 0 K", "program": "dft", "known_error": "In our tests of r²SCAN on nine mostly stiff crystals without moments, the gap's dE/d ln V was on average 1.0 eV from the measured one and its dE/dP 7 meV per GPa, though a soft crystal's error per GPa can be many times that, and those tests say nothing of a magnet's slopes."}, "notes": ["Its molecules, chains or layers are only weakly bound to one another, so the modulus, and any slope per GPa, is rough.", "The remaining notes are on the crystal's structure and ground state.", "Without a U, the gap in r²SCAN+rVV10 of a compound with moments on an open d shell can be several times too narrow.", "r²SCAN+rVV10 can choose the wrong magnetic order, or give one to a crystal that really has none."], "caution": "Some of these results are doubtful; see the notes after them.", "values": {"gap_slope_with_pressure_meV_per_GPa": -12.5, "gap_slope_with_log_volume_eV": 0.15, "least_direct_gap_slope_with_log_volume_eV": 0.08, "log_moment_slope_with_log_volume": -0.01, "hydrostatic_bulk_modulus_GPa": 11.8}, "structure": {"cell": {"a": 6.423, "b": 8.897, "c": 10.838, "alpha": 68.64, "beta": 84.03, "gamma": 79.34}, "sites": [["Co", "1a", 0, 0, 0], ["C", "2i", 0.0535, 0.3531, 0.8104], ["C", "2i", 0.0398, 0.3159, 0.3994], ["C", "2i", 0.1329, 0.6419, 0.6991], ["C", "2i", 0.2657, 0.2806, 0.3459], ["C", "2i", 0.3014, 0.122, 0.318], ["C", "2i", 0.3305, 0.8061, 0.2188], ["C", "2i", 0.4016, 0.9007, 0.8487], ["N", "2i", 0.0876, 0.2403, 0.9288], ["N", "2i", 0.1232, 0.4864, 0.8075], ["N", "2i", 0.1543, 1.0178, 0.7107], ["N", "2i", 0.1818, 0.3074, 0.9972], ["N", "2i", 0.205, 0.4552, 0.925], ["N", "2i", 0.1982, 0.9623, 0.8407], ["N", "2i", 0.2506, 0.9028, 0.1221], ["N", "2i", 0.3235, 0.9914, 0.6415], ["N", "2i", 0.4803, 0.9182, 0.7265], ["H", "2i", 0.0193, 0.6592, 0.2699], ["H", "2i", 0.0033, 0.2094, 0.4838], ["H", "2i", 0.0276, 0.4138, 0.4395], ["H", "2i", 0.121, 0.7324, 0.7463], ["H", "2i", 0.2034, 0.1279, 0.2399], ["H", "2i", 0.2891, 0.6325, 0.6493], ["H", "2i", 0.2716, 0.0198, 0.4075], ["H", "2i", 0.3017, 0.3812, 0.2557], ["H", "2i", 0.3752, 0.2696, 0.4206], ["H", "2i", 0.4924, 0.8481, 0.9365], ["S", "2i", 0.4346, 0.6734, 0.3531]], "relaxed_in": "r²SCAN+rVV10", "starting_structure": "a measured one from the Crystallography Open Database"}, "ground_state": {"method": "r²SCAN+rVV10", "program": "dft", "energy_above_hull_meV_per_atom": 285, "band_gap_eV": 1.39, "magnetic_order": "ferromagnetic", "kind_of_order_is_decided_in_this_method": false}, "notes_on_the_results": {"notes": ["With 2% less and more volume (steps of 0.02 in ln V), and the shape and atoms relaxed, in the same magnetic order, the pressure changes by +0.26 and −0.22 GPa, which is a bulk modulus of 11.8 GPa. Each 1% of volume changes a by 0.49%, b by 0.47% and c by 0.30%, and the angles too.", "The r²SCAN+rVV10 gap changes by −3 meV when squeezed and by +3 meV when stretched, so dE/d ln V is 0.15 eV and dE/dP is −12.5 meV per GPa.", "The least direct gap changes by −2 meV when squeezed and by +1 meV when stretched, so its dE/d ln V is 0.08 eV and its dE/dP is −6.8 meV per GPa.", "The integral of the spin density's size, which is 0.06 μB per atom, changes by +0.02% when squeezed and by −0.02% when stretched, so d ln m/d ln V is −0.01. The net moment doesn't change.", "A slope of under 1 eV in the volume is within the method's error, so even its sign is unsure.", "The remaining notes are on the crystal's structure and ground state.", "Its volume ends 6% smaller than in the measured structure from which it began. The calculation leaves out thermal and zero-point expansion.", "The magnetic order is undecided, since the lowest states are too close to rank with confidence.", "With one of its ions in another spin state, the crystal lies about as low, and the real one may be in that state."]}, "run_times": {"this_property": ["r²SCAN+rVV10 relaxation in a fixed cell, 11 runs (55 atoms, 72 k-points, spin-polarised): from 38 s (1 step) to 6.8 min (10 steps) on 16 vCPUs (AMD EPYC), summing to 38 min.", "r²SCAN+rVV10 single point with band energies, 3 runs (55 atoms, 72 k-points, bands at 81 k-points, spin-polarised): 72 s to 1.8 min each on 16 vCPUs (AMD EPYC), summing to 4.2 min.", "Together these used 11 vCPU-hours."]}}